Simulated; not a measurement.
{"formula": "LaMg16Al12", "space_group": "I-43m", "property": "optical response and colour of a metal", "method": {"name": "r²SCAN", "program": "dft", "known_error": "In our tests on 21 metals, its reflectance near 633 nm missed the measured one by 4 percentage points in the median, but by 19 to 28 in copper, TiN and AuAl₂, and in an earlier test by 38 in VN."}, "notes": ["The spectrum is that of independent particles, without local fields or spin–orbit coupling. The free electrons' damping isn't calculated, but taken as 0.1 eV. The transitions between bands are smeared by 0.1 eV, and their lifetimes, which would smooth peaks and dips, are left out.", "A reflectance is a flat surface's at normal incidence, and the colour is that of its mirror reflection in daylight. They and ε are means over polarisations. The film is free-standing and has that mean ε, and the sunlight is AM1.5G. The sphere is far smaller than the wavelength, and a value for a range is a mean over photon energy.", "r²SCAN misplaces the f levels of La, so the transitions from or to them are unreliable.", "The lowest plasmon is taken as the first energy at which ε₁ rises through zero with an ε₂ under 2, or under 5 if that zero is sharp. The strongest peak of energy loss can lie far higher. Over 8 eV ε₁ often grazes zero, so the plasmon can be many eV wide, and another zero could have counted. Its energy hasn't been tested against measurement."], "caution": "The crystal's structure or ground state is in some doubt; see the notes after the results.", "structure": {"cell": {"a": 10.53}, "sites": [["La", "2a", 0, 0, 0], ["Mg", "8c", 0.1825, 0.1825, 0.1825], ["Mg", "24g", 0.1413, 0.1413, 0.4612], ["Al", "24g", 0.0917, 0.0917, 0.7204]], "relaxed_in": "r²SCAN", "starting_structure": "a calculated one from the Materials Project"}, "values": {"unscreened_plasma_energy_of_free_electrons_eV": 3.95, "lowest_plasmon_eV": 13.02, "interband_onset_eV": null, "reflectance_percent": {"450 nm": 80, "550 nm": 79, "633 nm": 80, "650 nm": 80}, "permittivity_at_633_nm": {"ε1": -30, "ε2": 28}, "interband_ε2": {"0.5 eV": 146, "0.75 eV": 78, "1 eV": 62, "1.25 eV": 68, "1.5 eV": 56, "2 eV": 26, "3 eV": 9.6, "5 eV": 1.9}, "plasmonic_quality_−ε1/ε2_at_633_nm": 1.1, "colour_CIELAB": {"L*": 91, "a*": 0, "b*": 0, "C*": 0}, "sunlight_absorbed_by_an_opaque_piece_percent": 21, "daylight_through_a_10_nm_film_percent": 13, "absorption_of_a_small_sphere_in_water_um2_per_um3": {"400 to 700 nm": 7.0, "700 to 1350 nm": 2.1}, "mean_interband_ε2_from_800_to_2500_nm": 74}, "ground_state": {"method": "r²SCAN", "program": "dft", "energy_above_hull_meV_per_atom": 11, "magnetic_order": "none"}, "notes_on_the_results": {"notes": ["With the transitions between bands, the lowest plasmon lies at 13.02 eV, where the mean ε₁ rises through zero and ε₂, with the free electrons' part, is 0.08.", "The mean ε₂ of the transitions between bands is already over 1 at 0.3 eV, the lowest energy that is looked at, so no onset is given. A clear window, in which it stays under 1 just above the plasmon, is looked for only where the plasmon lies under 5 eV.", "The absorption of a small sphere of it in water has no strong, clear peak between 0.5 and 5 eV, but rises to 102 μm² per μm³ by 5 eV. The sphere's plasmon needs ε₁ near −3.5 and a small ε₂.", "The remaining notes are on the crystal's structure and ground state.", "Learned potentials relaxed some other structures of this formula and put them higher, and DFT didn't calculate them, so one may still be lower."]}, "run_times": {"this_property": ["r²SCAN single point with independent-particle optics (29 atoms, 5×5×5 k-mesh, 286 bands, k·p interpolation between the k-points): 1.8 min on 4 vCPUs (AMD EPYC)."]}}